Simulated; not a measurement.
{"formula": "SrRuRhSb2", "space_group": "I-4m2", "property": "orbital make-up of the electronic states", "method": {"name": "r²SCAN, with Löwdin's projections of the states", "program": "our DFT code", "known_error": "In our tests on 61 crystals, our DFT code and VASP agreed within 0.05 eV on a centre and 1 point on a share nine times in ten, but another choice of orbitals often changes a share by 10 to 60% of itself, and typically moves a centre by 0.1 eV, or by 0.3 for an early metal's d and 0.7 for a metal's p."}, "notes": ["Our DFT code projects the states on free atoms' orbitals, made orthogonal by Löwdin's method, and our own script averages over energy, so counts and shares are approximate.", "A shell's centre is the mean energy of the middle 80% of its filled states, over all its element's atoms, and its marks are the means around their 10% and 90% points. Its count includes its share of the bonds, so a formally empty shell has one too.", "Energies are from the Fermi level, and states are counted down to −12 eV, or −17 for Sb 5s and Sb 5p. A shell may have gaps between its marks, so its centre is a mean and needn't be a level. Weight in a distant band can pull a mark far out, and the centre too.", "Densities of states are of both spins, and are converged to about 5%, except beside narrow peaks and in dips. Those at the Fermi level are averaged over about 0.1 eV, so beside a steep edge they take in its tail.", "The rest of the states lies in shells that aren't named, such as most elements' outer s, or in no orbital, as between the atoms. Most metals' empty p shells aren't projected on, so their neighbours' counts and shares take in part of that weight.", "The empty d shell of Sr is projected on for the shares, and not for the counts.", "The d shell of Sr is wide enough to take in part of the neighbours' states, so its weight at the Fermi level can be too high.", "These states are calculated without spin–orbit coupling, which would split Sb 5p."], "values": {"filled_shells": {"Ru 4d": {"electrons_per_atom": 7.7, "centre_eV": -2.43, "lower_mark_eV": -4.7, "upper_mark_eV": -1.0}, "Rh 4d": {"electrons_per_atom": 8.5, "centre_eV": -2.94, "lower_mark_eV": -4.8, "upper_mark_eV": -1.4}, "Sb 5s": {"electrons_per_atom": 1.6, "centre_eV": -10.39, "lower_mark_eV": -11.3, "upper_mark_eV": -5.7}, "Sb 5p": {"electrons_per_atom": 3.6, "centre_eV": -4.05, "lower_mark_eV": -5.6, "upper_mark_eV": -1.5}}, "states_at_the_fermi_level_per_eV_per_atom": 0.44, "mean_states_per_eV_per_atom_in_ranges_from_the_fermi_level": {"−1.5 to 0 eV": 0.56, "−0.3 to 0 eV": 0.38, "0 to 0.3 eV": 0.61, "0 to 1.5 eV": 0.65}, "shares_at_the_fermi_level_percent": {"Ru 4d": 27, "Sb 5p": 26, "Sr 4d": 17, "Rh 4d": 16, "Sb 5s": 4, "the rest": 9}, "states_at_the_fermi_level_per_eV_per_atom_of_its_element": {"Sr 4d": 0.38, "Ru 4d": 0.6, "Rh 4d": 0.35, "Sb 5s": 0.049, "Sb 5p": 0.29}}, "structure": {"cell": {"a": 4.372, "c": 11.914}, "sites": [["Sr", "2a", 0, 0, 0], ["Ru", "2c", 0, 0.5, 0.25], ["Rh", "2d", 0, 0.5, 0.75], ["Sb", "4e", 0, 0, 0.3664]], "relaxed_in": "r²SCAN", "starting_structure": "a calculated one from the Alexandria database"}, "ground_state": {"method": "r²SCAN", "program": "our DFT code", "energy_above_hull_meV_per_atom": 57, "magnetic_order": "none"}, "notes_on_the_results": {"notes": ["Within 1.5 eV of the Fermi level the density of states, per eV and atom and averaged over about 0.1 eV, is highest (1.53) at the lower end of that range. Within 1.5 eV of the Fermi level it is lowest (0.31) at −0.50 eV."]}, "run_times": {"this_property": ["Our DFT code, r²SCAN single point with density of states, 2 runs (5 atoms, 9×9×9 k-mesh, 16×16×16 k-mesh for the density of states): 62 to 78 s each on 4 vCPUs (AMD EPYC).", "Of these, the runs added for the analysis of the shells (methods run: r²SCAN) used 4.1 vCPU-minutes.", "Of these, the runs added for the analysis of the Fermi level (methods run: r²SCAN) used 5.2 vCPU-minutes.", "A calculation may also rest on runs that weren't added for it."]}}